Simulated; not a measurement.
{"formula": "Rb(O2)2", "space_group": "Cmce", "property": "magnetic ground state among collinear orders", "method": {"name": "r²SCAN", "program": "dft", "known_error": "On oxides and halides that come out as metals without a U in our tests, it told rightly whether a magnet has a net moment or is an antiferromagnet in 25 of 44, and gave moments to 32 of 38 that have no magnetic order. Its competing phases and elements may have used any of our builds. Put on one zero, their energies agreed within 0.13 meV per atom in nine of ten, but about one magnetic run in fifty ended in another state."}, "notes": ["The moments are spins alone, and a site's is that within a sphere whose radius is about 0.4 of its atom's shortest bond.", "r²SCAN can give a metal moments that are too large, or that the real one lacks, and can choose the wrong order."], "caution": "Some of these results are doubtful; see the notes after them.", "values": {"magnetic_order": "ferromagnetic", "kind_of_order_is_decided_in_this_method": false, "net_moment_μB_per_formula_unit": 3.0, "magnetisation_T": 0.37, "site_moments_μB": {"O": 0.46}, "spin_polarisation_at_fermi_level_percent": -100, "whole_band_gap_of_the_insulating_spin_eV": 5.76, "list_of_orders": [{"order": "parallel spins", "energy_meV_per_magnetic_atom": 0}, {"order": "spins opposed in none of the O–O pairs at 3.02 Å, all at 3.21 Å and all at 3.37 Å", "energy_meV_per_magnetic_atom": 3.0}, {"order": "spins opposed in none of the O–O pairs at 3.02 Å, all at 3.21 Å and none at 3.37 Å", "energy_meV_per_magnetic_atom": 3.7}, {"order": "spins opposed in none of the O–O pairs at 3.02 Å, none at 3.21 Å and all at 3.37 Å", "energy_meV_per_magnetic_atom": 5.3}]}, "structure": {"cell": {"a": 7.799, "b": 6.169, "c": 7.866}, "sites": [["Rb", "4a", 0, 0, 0], ["O", "16g", 0.1935, 0.1525, 0.3078]], "relaxed_in": "r²SCAN", "starting_structure": "a calculated one from the Alexandria database"}, "ground_state": {"method": "r²SCAN", "program": "dft", "energy_above_hull_meV_per_atom": 0}, "notes_on_the_results": {"notes": ["By their coarse meshes of k-points, the list's energies can be several meV off.", "The polarisation is averaged over about 0.1 eV, and is negative since it favours the minority spin.", "The crystal's relaxation began in space group P2_1/c with 10 atoms in the primitive cell, and ended within 0.03 Å of the higher symmetry of space group Cmce.", "The magnetic order is undecided, since the lowest states are too close to rank with confidence. One of them has opposed spins and no net moment, and the values are for another.", "This is the lowest state found from 17 collinear starts. The list's distances and energies, per O, are from rougher runs with fewer k-points, on the structure relaxed from parallel spins. With the two compared states relaxed and with the full k-points, the best other state lies 2.6 meV per O higher. The list leaves out further states, from +21 up.", "It is a half-metal, with its gap in the majority spin. The crystal's O₂ or O₃ groups have unpaired electrons, which r²SCAN spreads into a band. The superoxides of K, Rb and Cs are really insulators (Kováčik et al., 2012, arXiv:1206.1423), and this crystal may well be one too."]}}